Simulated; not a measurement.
{"formula": "V6AuSi", "space_group": "Pm-3", "property": "relaxed structure and formation energy", "method": {"name": "r²SCAN", "program": "our DFT code", "known_error": "On magnetic metals in our tests, it missed measured formation enthalpies by 0.08 eV per atom and volumes by 2% on average. Its competing phases and elements may have used any of our builds. Put on one zero, their energies agreed within 0.13 meV per atom in nine of ten, but about one magnetic run in fifty ended in another state."}, "notes": ["A learned potential took the relaxation's first steps, and DFT finished it. No distortion of lower symmetry was looked for, except any that an order of spins or orbitals brings, so the crystal may be unstable against one.", "The values with spin–orbit coupling rest on a further run, with no atom moved and the spins started along c. All the others leave it out. In our tests on six compounds, our DFT code and VASP differed by 0.01 eV per atom on average in the coupling's effect on the formation energy.", "The hull is built from a list of measured and predicted phases of these elements, in the same method. Most of those were relaxed by a learned potential and then loosely by DFT, which in a few left the potential's cell as it was.", "In our tests the cohesive energies of 22 transition metals missed by 0.4 eV per atom on average, and a compound carries its elements' errors in proportion.", "The states at the Fermi level are averaged over about 0.1 eV.", "The formation energy is relative to bcc V, fcc Au and diamond Si.", "Our list of phases has no other structure of this formula, so none was compared."], "caution": "Some of these results are doubtful; see the notes after them.", "values": {"formation_energy_eV_per_atom": -0.283, "energy_above_hull_meV_per_atom": 32, "cohesive_energy_eV_per_atom": 4.8, "band_gap_eV": 0.0, "states_at_fermi_level_per_eV_per_atom": 0.84, "unenhanced_sommerfeld_coefficient_mJ_per_K2_per_mol_of_atoms": 1.97, "density_g_per_cm3": 8.13, "volume_Å3_per_atom": 13.55, "magnetic_order": "ferromagnetic", "kind_of_order_is_decided_in_this_method": false, "net_moment_μB_per_formula_unit": 3.22, "formation_energy_with_spin_orbit_eV_per_atom": -0.305, "band_gap_with_spin_orbit_eV": 0.0, "states_at_fermi_level_with_spin_orbit_per_eV_per_atom": 0.86, "dimensions_of_bonding": 3, "is_polar": false, "nearest_neighbours_Å": {"V–V": 2.32, "V–Si": 2.65, "V–Au": 2.68}, "neighbours": {"V": "10 V (1 at 2.32, 1 at 2.45 and 8 at 2.92 Å), 2 Si at 2.65 Å and 2 Au at 2.68 Å", "Au": "12 V at 2.68 Å [icosahedron]", "Si": "12 V at 2.65 Å [distorted icosahedron]"}, "lowest_mixture_of_other_formulas": [{"formula": "V3Au", "space_group": "Pm-3n", "share_of_atoms": 0.5, "formation_energy_eV_per_atom": -0.121, "structure_is_from": "the Materials Project"}, {"formula": "V3Si", "space_group": "Pm-3n", "share_of_atoms": 0.5, "formation_energy_eV_per_atom": -0.509, "structure_is_from": "the Materials Project"}], "energy_above_that_mixture_meV_per_atom": 32}, "structure": {"cell": {"a": 4.768}, "sites": [["V", "6f", 0.2572, 0, 0.5], ["Au", "1a", 0, 0, 0], ["Si", "1b", 0.5, 0.5, 0.5]], "relaxed_in": "r²SCAN", "before_relaxation": {"source": "a calculated one from the Open Quantum Materials Database", "space_group": "Pm-3", "cell": {"a": 4.772}, "sites": [["V", "6f", 0.2625, 0, 0.5], ["Au", "1a", 0, 0, 0], ["Si", "1b", 0.5, 0.5, 0.5]]}}, "notes_on_the_results": {"notes": ["The relaxed crystal is itself among the listed phases, one from OQMD.", "The magnetic order is undecided, since the lowest states are too close to rank with confidence. DFT often gives a metal weak moments that the real one lacks, so this one's may not be real."]}, "run_times": {"relaxation_and_ground_state": ["The learned potential PET-OMat, first guess at the structure, which DFT may not use (8 atoms): 19 s on 4 vCPUs (Intel Xeon).", "Our DFT code, r²SCAN single point, 9 runs: from 7 s (8 atoms, 432 k-points, light settings) to 16 min (16 atoms, 432 k-points, spin-polarised) on 4 vCPUs, summing to 21 min.", "Our DFT code, r²SCAN relaxation, 3 runs (spin-polarised): from 21 s (8 atoms, 432 k-points, 4 steps) to 1.8 min (16 atoms, 180 k-points, 5 steps) on 4 vCPUs (AMD EPYC), summing to 3.0 min.", "Our DFT code, r²SCAN single point, 4 runs (spin-polarised, light settings): from 54 s (16 atoms, 6×6×6 k-mesh) to 4.0 min (8 atoms, 432 k-points) on 4 vCPUs, summing to 11 min.", "Our DFT code, r²SCAN single point (8 atoms, 432 k-points, spin-polarised, light settings): 85 s on 16 vCPUs (AMD EPYC 9R45).", "Our DFT code, r²SCAN single point with band energies (8 atoms, 864 k-points, bands at 121 k-points, spin-polarised): 23 s on 4 vCPUs (Intel Xeon 6975P-C).", "Our DFT code, r²SCAN single point with density of states (8 atoms, 250 k-points, 2,000-point k-mesh for the density of states, spin-polarised): 14 s on 4 vCPUs (Intel Xeon 6975P-C).", "Our DFT code, r²SCAN+SOC single point with density of states (8 atoms, 250 k-points, 2,000-point k-mesh for the density of states): 3.7 min on 4 vCPUs (AMD EPYC 9R45).", "Together these used 3.0 vCPU-hours."]}}